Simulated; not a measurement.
{"material": "amorphous SiO₂/largely crystalline HfO₂ with an oxide layer of 50% In and 50% Th", "family": "dipole layers between amorphous silica and largely crystalline hafnia", "design": {"dopant": "Th", "codopant": "In", "share": 50}, "added_cations_1e14_per_cm2": {"In": 3.63, "Th": 3.63}, "method": "Learned potentials made this structure. NEP89 quenched the two films, and PET-MAD relaxed them, and then, with every mass set to 25 u, melted the middle of the stack at 5000 K, held it at 3200 K for 4.5 ps, cooled it to 1400 K in 9 ps and then to 100 K, and relaxed it. r²SCAN at 500 eV (PAW, Γ point, dipole correction) then relaxed it for up to 12 steps, towards 0.12 eV/Å. Atoms tagged 0 stayed where the potentials put them, and those tagged 2 moved as one body. The undoped stacks' and crystalline oxides' values were calculated beforehand in the DFT code, with the same PAW files. A threshold shift is the vacuum step of a blank, which is the same stack with a layer of HfO₂, less this stack's.", "check_against_measurements": "This method missed its check: for six elements, differences between mean shifts were 0.32 V off, where 0.25 was allowed and predicting no change gives 0.44. That supports a large change's direction, and not its size. The other quantities are unchecked. No measured shift was compared for In. No measured shift was compared for Th.", "limits": "There is no silicon channel, gate metal or fixed charge, and the layer was put at the interface by hand. The potentials have no explicit long-range electrostatics. PET-MAD's energies favour large dipoles more than r²SCAN's do, so it probably exaggerates differences between layers. The slab's free faces can set its gap. The melt's height is fixed by an assumed volume for each oxide, which the added thickness mostly repeats.", "note": "This is one small glass. Its step scatters from glass to glass by 0.6 to 1.2 V, depending on the layer, so only the mean of many is a prediction. A state's shares are as the DFT code divides it among the atoms, and another division would give other shares.", "zero_of_the_shifts": "The blank only adds HfO₂ to HfO₂, which should shift nothing, yet its vacuum step lies 0.26 ± 0.05 V from that of the stack with no layer, for an unknown cause. So the zero of these shifts is unsure by about that much, and those from the blank were mostly more negative than the measured ones. This layer's mean shift is negative from the blank and positive from the stack with no layer, so the calculation doesn't show which way it moves a threshold.", "threshold_shift_of_all_cells_V": {"mean": -0.2, "standard_error": 0.065, "cells": 126, "mean_from_the_stack_with_no_layer": 0.063}, "r2SCAN": {"vacuum_step_hafnia_less_silica_eV": -2.583, "slab_gap_eV": 3.091, "highest_filled_state_shares": {"O": 0.96, "Si": 0.03, "Hf": 0.0, "In": 0.0, "Th": 0.0}, "lowest_empty_state_shares": {"O": 0.52, "Si": 0.02, "Hf": 0.04, "In": 0.39, "Th": 0.03}, "threshold_shift_V": 0.659, "largest_force_left_eV_per_angstrom": 0.358, "dopants": {"In": {"effective_coordination_number": 4.63, "oxygen_bond_angstrom": 2.117, "share_of_its_oxygens_on_Si": 0.39, "share_of_its_oxygens_on_Hf": 0.5}, "Th": {"effective_coordination_number": 6.22, "oxygen_bond_angstrom": 2.378, "share_of_its_oxygens_on_Si": 0.3, "share_of_its_oxygens_on_Hf": 0.6}}, "Si_O_Si_bridges": 44, "oxygens_on_one_Si": 9, "O_O_bonds": 0}, "structure_from_the_learned_potentials": {"cell_angstrom": [10.5, 10.5, 29.0], "elements": "O O O O O Si O Si O O O O Si O Si O Si O Si O O O O Si O Si Si Si O Si O O O Si O Si Si O Si Si O O Si O O Si O Si O O O O O O O Si Si O O O O Si O O O O O O Si O O Si O O O O Hf O Hf Hf Hf Hf O O O O O O O Hf O O O O O O Hf O Hf Hf O O O O O O Hf O O O O Hf O Hf O O O Hf O Hf O O O O Hf O O O O O Hf Hf Hf O O Hf Hf O O Hf O Hf Hf Hf O O O In O O Th In O In O Th O Th O O In O Th O O O", "tags": "1110100010101001100111111110100100011111110100100011001110100000010000101121112222212122212111212212111121221121212122222211221222121111121121121111111111111111111111", "positions_angstrom": [[2.94, 2.08, 10.012], [2.498, 7.503, 9.734], [5.488, 6.655, 10.934], [7.817, 4.798, 7.992], [2.606, 3.321, 12.083], [1.522, 1.25, 6.242], [5.402, 3.393, 7.736], [4.64, 0.647, 6.373], [0.76, 7.434, 11.686], [2.52, 8.545, 5.422], [3.724, 4.422, 9.774], [1.077, 5.396, 6.722], [3.206, 0.649, 10.632], [9.558, 6.74, 7.954], [8.636, 4.002, 6.836], [9.51, 1.058, 9.342], [2.015, 6.626, 11.009], [3.071, 0.876, 6.128], [10.462, 2.067, 8.595], [0.651, 9.436, 13.437], [9.179, 1.63, 15.604], [7.594, 7.002, 9.485], [3.205, 6.465, 12.105], [0.135, 7.906, 13.1], [8.378, 2.283, 11.523], [8.068, 9.357, 12.512], [2.226, 9.918, 13.398], [1.106, 8.886, 6.139], [0.372, 6.734, 14.171], [4.436, 5.568, 5.74], [0.708, 10.421, 5.679], [0.683, 2.959, 9.881], [4.964, 9.688, 5.739], [10.241, 6.297, 6.534], [1.336, 2.779, 5.636], [5.672, 0.076, 9.349], [4.785, 6.153, 12.305], [7.075, 0.794, 9.662], [3.702, 3.637, 13.243], [8.416, 0.994, 10.519], [4.913, 4.535, 12.589], [9.235, 5.157, 10.207], [2.011, 4.146, 6.268], [8.88, 10.23, 11.424], [1.316, 8.785, 7.766], [4.153, 4.334, 8.22], [2.507, 0.274, 12.047], [5.995, 3.208, 6.211], [0.04, 7.7, 5.756], [4.352, 5.691, 7.361], [1.488, 5.087, 10.719], [6.924, 8.579, 11.698], [7.597, 3.036, 6.106], [9.241, 5.176, 5.867], [2.712, 10.105, 9.509], [2.379, 3.585, 10.444], [6.492, 7.784, 10.333], [9.753, 3.099, 7.577], [5.868, 8.953, 9.362], [5.626, 4.54, 5.346], [3.855, 8.33, 7.661], [4.02, 8.399, 6.031], [4.667, 7.1, 5.295], [5.421, 1.825, 5.607], [1.115, 1.322, 7.787], [4.805, 0.435, 10.68], [2.792, 3.655, 7.622], [5.012, 0.698, 7.957], [2.661, 8.774, 8.683], [3.067, 4.83, 5.226], [3.127, 8.66, 13.631], [8.626, 5.834, 8.922], [8.024, 0.136, 17.846], [5.968, 5.824, 20.168], [2.37, 2.209, 23.772], [4.39, 2.318, 13.921], [4.309, 10.007, 19.46], [5.617, 8.494, 20.092], [7.619, 8.607, 23.345], [2.368, 6.02, 22.25], [0.619, 8.608, 23.348], [0.62, 3.356, 23.347], [7.62, 7.134, 21.957], [9.38, 0.16, 20.09], [0.618, 9.858, 21.763], [1.402, 2.794, 16.417], [0.62, 1.885, 21.958], [5.87, 7.462, 23.771], [0.62, 4.608, 21.765], [6.023, 7.319, 18.467], [9.367, 9.901, 23.718], [2.661, 8.75, 19.303], [2.296, 5.903, 20.113], [2.546, 7.032, 16.31], [9.368, 2.209, 23.771], [7.898, 3.02, 18.247], [4.12, 8.606, 23.348], [7.618, 1.884, 21.957], [6.141, 3.143, 17.048], [5.868, 6.02, 22.249], [4.172, 6.296, 18.351], [0.214, 2.761, 18.973], [2.879, 4.461, 14.389], [5.448, 6.8, 13.666], [2.369, 7.46, 23.774], [0.798, 5.606, 17.94], [5.868, 0.771, 22.247], [9.369, 7.46, 23.773], [5.886, 0.656, 20.121], [0.714, 0.442, 17.894], [4.117, 4.606, 21.766], [0.736, 9.845, 19.562], [7.618, 9.857, 21.761], [2.223, 7.105, 18.306], [4.117, 9.856, 21.764], [2.64, 3.507, 19.294], [2.366, 9.902, 23.722], [2.368, 0.771, 22.248], [0.619, 7.135, 21.958], [9.369, 0.772, 22.246], [5.869, 2.211, 23.772], [5.868, 4.652, 23.724], [10.267, 3.029, 13.451], [9.37, 5.433, 19.896], [7.619, 3.356, 23.348], [4.119, 1.884, 21.958], [7.613, 10.332, 13.729], [4.119, 7.133, 21.961], [7.617, 4.607, 21.764], [2.366, 4.651, 23.724], [7.493, 4.487, 19.586], [9.369, 6.021, 22.248], [7.422, 9.83, 19.619], [7.979, 7.984, 18.976], [3.602, 0.525, 17.659], [2.205, 1.913, 18.112], [4.152, 4.779, 19.685], [9.368, 4.65, 23.721], [2.357, 0.68, 20.04], [4.177, 1.177, 15.596], [5.869, 9.902, 23.721], [0.73, 4.48, 19.661], [9.281, 6.8, 17.832], [4.119, 3.356, 23.349], [5.616, 3.604, 19.034], [9.425, 5.457, 16.182], [8.242, 4.646, 13.298], [4.218, 7.809, 15.124], [2.289, 0.533, 14.654], [0.294, 8.056, 18.61], [7.847, 2.583, 13.902], [0.606, 1.72, 14.81], [8.985, 8.102, 13.108], [9.418, 1.645, 17.775], [8.634, 7.913, 16.295], [1.177, 5.175, 15.52], [5.982, 7.389, 16.295], [7.094, 9.701, 16.032], [7.396, 5.724, 18.004], [5.777, 9.403, 17.969], [9.965, 3.861, 11.498], [6.83, 4.141, 15.485], [7.708, 6.181, 14.833], [6.292, 1.507, 15.907], [4.914, 9.851, 15.328], [4.178, 2.853, 16.83]]}, "structure_after_r2SCAN": {"cell_angstrom": [10.5, 10.5, 29.0], "elements": "O O O O O Si O Si O O O O Si O Si O Si O Si O O O O Si O Si Si Si O Si O O O Si O Si Si O Si Si O O Si O O Si O Si O O O O O O O Si Si O O O O Si O O O O O O Si O O Si O O O O Hf O Hf Hf Hf Hf O O O O O O O Hf O O O O O O Hf O Hf Hf O O O O O O Hf O O O O Hf O Hf O O O Hf O Hf O O O O Hf O O O O O Hf Hf Hf O O Hf Hf O O Hf O Hf Hf Hf O O O In O O Th In O In O Th O Th O O In O Th O O O", "tags": "1110100010101001100111111110100100011111110100100011001110100000010000101121112222212122212111212212111121221121212122222211221222121111121121121111111111111111111111", "positions_angstrom": [[2.945, 2.128, 9.831], [2.559, 7.504, 9.716], [5.357, 6.68, 10.645], [7.817, 4.798, 7.992], [2.721, 3.288, 11.975], [1.522, 1.25, 6.242], [5.402, 3.393, 7.736], [4.64, 0.647, 6.373], [0.751, 7.458, 11.53], [2.52, 8.545, 5.422], [3.735, 4.46, 9.763], [1.077, 5.396, 6.722], [3.156, 0.717, 10.504], [9.558, 6.74, 7.954], [8.636, 4.002, 6.836], [9.451, 1.02, 9.184], [2.018, 6.606, 10.934], [3.071, 0.876, 6.128], [10.462, 2.067, 8.595], [0.629, 9.422, 13.305], [9.097, 1.696, 15.061], [7.591, 7.014, 9.431], [3.195, 6.365, 12.046], [0.073, 7.922, 12.919], [8.571, 2.143, 11.51], [8.002, 9.32, 12.255], [2.178, 9.956, 13.127], [1.106, 8.886, 6.139], [0.25, 6.709, 13.931], [4.436, 5.568, 5.74], [0.708, 10.421, 5.679], [0.651, 2.922, 9.903], [4.964, 9.688, 5.739], [10.241, 6.297, 6.534], [1.336, 2.779, 5.636], [5.653, 0.129, 9.346], [4.803, 6.092, 12.041], [7.001, 0.918, 9.74], [3.885, 3.625, 13.048], [8.447, 0.945, 10.412], [5.066, 4.48, 12.277], [9.22, 5.187, 10.217], [2.011, 4.146, 6.268], [8.869, 10.063, 11.135], [1.316, 8.785, 7.766], [4.153, 4.334, 8.22], [2.278, 0.428, 11.836], [5.995, 3.208, 6.211], [0.04, 7.7, 5.756], [4.352, 5.691, 7.361], [1.485, 5.076, 10.634], [6.799, 8.533, 11.581], [7.597, 3.036, 6.106], [9.241, 5.176, 5.867], [2.712, 10.135, 9.423], [2.382, 3.594, 10.367], [6.432, 7.797, 10.17], [9.753, 3.099, 7.577], [5.912, 9.03, 9.249], [5.626, 4.54, 5.346], [3.855, 8.33, 7.661], [4.02, 8.399, 6.031], [4.667, 7.1, 5.295], [5.421, 1.825, 5.607], [1.115, 1.322, 7.787], [4.741, 0.444, 10.665], [2.792, 3.655, 7.622], [5.012, 0.698, 7.957], [2.661, 8.774, 8.683], [3.067, 4.83, 5.226], [3.202, 8.783, 13.173], [8.626, 5.834, 8.922], [8.15, 0.21, 17.384], [6.034, 5.945, 19.695], [2.443, 2.361, 23.285], [4.687, 2.3, 13.619], [4.378, 10.065, 19.017], [5.708, 8.595, 19.657], [7.692, 8.759, 22.858], [2.441, 6.172, 21.763], [0.692, 8.76, 22.861], [0.692, 3.508, 22.86], [7.692, 7.286, 21.47], [9.448, 0.287, 19.627], [0.691, 10.01, 21.276], [1.341, 2.812, 16.05], [0.693, 2.037, 21.47], [5.943, 7.614, 23.284], [0.693, 4.76, 21.278], [6.104, 7.402, 18.017], [9.44, 10.053, 23.231], [2.707, 8.845, 18.914], [2.371, 6.036, 19.651], [2.638, 7.219, 15.845], [9.441, 2.361, 23.284], [7.916, 3.063, 17.848], [4.193, 8.758, 22.861], [7.691, 2.036, 21.47], [6.096, 3.079, 16.755], [5.941, 6.172, 21.762], [4.238, 6.421, 17.876], [0.245, 2.874, 18.548], [3.194, 4.445, 14.257], [5.52, 6.736, 13.362], [2.442, 7.612, 23.286], [0.926, 5.704, 17.469], [5.941, 0.923, 21.76], [9.442, 7.612, 23.286], [5.95, 0.775, 19.632], [0.763, 0.53, 17.435], [4.19, 4.758, 21.279], [0.8, 9.939, 19.082], [7.691, 10.009, 21.274], [2.289, 7.247, 17.8], [4.19, 10.008, 21.277], [2.698, 3.63, 18.838], [2.439, 10.054, 23.234], [2.441, 0.923, 21.761], [0.692, 7.286, 21.471], [9.442, 0.924, 21.759], [5.942, 2.363, 23.285], [5.941, 4.804, 23.236], [10.827, 3.521, 13.383], [9.44, 5.558, 19.394], [7.692, 3.508, 22.861], [4.192, 2.036, 21.471], [7.516, 10.396, 13.366], [4.192, 7.285, 21.474], [7.69, 4.759, 21.277], [2.439, 4.803, 23.237], [7.555, 4.589, 19.117], [9.442, 6.173, 21.761], [7.5, 9.933, 19.151], [8.058, 8.079, 18.509], [3.604, 0.456, 17.211], [2.292, 1.985, 17.697], [4.192, 4.937, 19.22], [9.441, 4.802, 23.234], [2.422, 0.816, 19.567], [4.201, 1.04, 15.275], [5.942, 10.054, 23.233], [0.817, 4.588, 19.181], [9.389, 6.844, 17.418], [4.192, 3.508, 22.862], [5.654, 3.711, 18.657], [9.453, 5.366, 15.901], [8.271, 4.443, 13.06], [4.264, 7.816, 14.664], [2.303, 0.573, 14.38], [0.364, 8.166, 18.127], [7.359, 2.482, 13.573], [0.562, 1.756, 14.415], [8.922, 8.123, 12.923], [9.486, 1.771, 17.293], [8.734, 7.888, 15.845], [1.213, 5.048, 15.065], [6.107, 7.469, 15.875], [7.212, 9.667, 15.648], [7.447, 5.809, 17.544], [5.869, 9.499, 17.54], [9.956, 3.936, 11.528], [6.676, 4.109, 15.187], [7.777, 6.068, 14.569], [6.296, 1.441, 15.624], [4.998, 9.803, 14.918], [4.126, 2.763, 16.548]]}, "run_times": ["melt and quench of 2 cells with the learned potential PET-MAD, 64 runs (166 atoms): 2,127 to 7,478 s each on 4 vCPUs (AMD EPYC, Intel Xeon).", "r²SCAN relaxation, 128 runs (166 atoms): 109 to 1,569 s each on 16 vCPUs (AMD EPYC, Intel Xeon).", "HSE06 single point, 4 runs (166 atoms): 486 to 1,029 s each on 16 vCPUs (AMD EPYC, Intel Xeon)."]}